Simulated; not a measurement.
{"formula": "Sr2Ca3Pt2", "space_group": "C2/m", "property": "electric field gradients and quadrupole couplings", "method": {"name": "r²SCAN", "program": "dft", "known_error": "These runs use's own PAW data, which differ from the ground state's."}, "notes": ["The gradients are for atoms at rest. Vzz is the tensor's principal value of largest size. A coupling is the size of eQVzz/h, for the isotope's tabulated quadrupole moment Q (Stone, IAEA, INDC(NDS)-0833, 2021). A site's number counts its element's sites in the structure's order.", "Spin–orbit coupling is left out, which can move the gradients at and beside Pt. In our tests it moved some heavy elements' by next to nothing, and Bi's in Bi₂Se₃ by over half.", "We haven't compared a gradient at Pt with measurement, so the known error doesn't cover it."], "caution": "Some of these results are doubtful; see the notes after them.", "structure": {"cell": {"a": 12.849, "b": 4.217, "c": 8.879, "beta": 114.11}, "sites": [["Sr", "4i", 0.3363, 0, 0.1934], ["Ca", "2a", 0, 0, 0], ["Ca", "4i", 0.1329, 0, 0.4292], ["Pt", "4i", 0.3314, 0, 0.7788]], "relaxed_in": "r²SCAN", "starting_structure": "a calculated one from the Alexandria database"}, "values": {"sites": {"Sr": {"Vzz_1e21_V_per_m2": 3.8, "asymmetry": 0.17, "isotope": "87Sr", "quadrupole_coupling_size_MHz": 28.0, "highest_NQR_line_MHz": 4.66}, "Ca1": {"Vzz_1e21_V_per_m2": 4.1, "asymmetry": 0.07, "isotope": "43Ca", "quadrupole_coupling_size_MHz": 4.04, "highest_NQR_line_MHz": 0.866}, "Ca2": {"Vzz_1e21_V_per_m2": 1.33, "asymmetry": 0.18, "isotope": "43Ca", "quadrupole_coupling_size_MHz": 1.31, "highest_NQR_line_MHz": 0.279}, "Pt": {"Vzz_1e21_V_per_m2": 9.21, "asymmetry": 0.26, "Vzz_axis": "along b"}}}, "ground_state": {"method": "r²SCAN", "program": "dft", "energy_above_hull_meV_per_atom": 37, "magnetic_order": "none"}, "notes_on_the_results": {"notes": ["By Löwdin's projections in the DFT code, Pt's d orbitals hold 9.22 electrons, and dxy + dx²−y² − (dxz + dyz)/2 − dz² is 0.00, with z along the axis of Vzz. These counts move charge from anions to cations, so they compare only between sites with like neighbours, and to about 0.03 electron. A positive imbalance makes Vzz more positive, but uneven p orbitals, which aren't counted, often outweigh it.", "The gradient at Pt is what is left of large parts that cancel.", "At Sr, Ca1 and Ca2, a coarser mesh of k-points may change the gradient by up to a quarter, or by 0.04 × 10²¹ V/m² where it is small."]}, "run_times": {"this_property": ["r²SCAN single point with electric field gradients (7 atoms, 1,920 k-points): 39 s on 16 vCPUs (Intel Xeon).", "r²SCAN single point with electric field gradients on a coarser k-mesh as a check (7 atoms, 864 k-points): 2.8 min on 4 vCPUs (Intel Xeon).", "r²SCAN single point (7 atoms, 432 k-points): 11 s on 16 vCPUs (AMD EPYC).", "Together these used 24 vCPU-minutes."]}}